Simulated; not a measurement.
{"material": "amorphous B₀.₉Y₀.₁O₁.₅ on InSb", "family": "amorphous insulators on silicon, germanium and other cubic channels", "design": {"channel": "InSb", "host": "B", "guest": "Y", "share": 0.1, "nitrogen": 0}, "what": "one periodic stack of amorphous B₀.₉Y₀.₁O₁.₅ and InSb(001), with two interfaces", "formula": "In48Y9B81O147Sb40", "method": "A stack is periodic, with two abrupt interfaces on InSb(001), and has no native oxide, interlayer, hydrogen or fixed charge. Both of the channel's faces end in In. The insulator has just enough extra anions to take the electrons of the faces' cut bonds. The insulator was melted and quenched between the faces by the learned potential PET-MAD, with every mass set to 25 u, under restraints that keep the channel whole, its back bonds free of anions, the anions apart and the film unpolarised. Then r²SCAN relaxed it for up to about eight steps at one k-point, with the channel's inner planes held, and lined up the two sides by the potentials at their atoms. The insulator's edges are medians over 6 cells of the glass alone, which PET-MAD quenched and r²SCAN relaxed. They are from PBE0 with 1/ε∞ of exact exchange, in one snapshot of PET-MAD's zero-point and 300 K vibrations. The channel's edges are HSE06's at r²SCAN's lattice, with the valence edge raised as spin–orbit coupling raises r²SCAN's. The code is our DFT code, but for the channel's lattice and spin–orbit shift and the glass's ε∞, which are VASP's.", "check_against_measurements": {"summary": "This method failed its check, against internal photoemission from one group on 12 channels and photoemission from seven groups on silicon. Between channels, a change in the insulator's conduction edge over the channel's valence edge was 0.68 eV off (root mean square), where 0.5 was allowed and predicting no change gives 0.70. A change of insulator was 0.69 eV off for electrons, against 0.64, and 0.87 for holes, against 0.92. Without silica, both were about twice as far off as predicting no change. Against internal photoemission, the conduction edges of insulators other than silica lay 0.5 eV too low on silicon, on average, and 0.5 eV too high on germanium. Barriers for holes were 0.7 eV too high on average, and Al₂O₃'s and HfO₂'s on silicon 0.9 to 2.3 eV too high. Nine of the alloy channels weren't compared, SiGe among them. The channel's gap, which the barrier for electrons subtracts, is unchecked, as are the density, the permittivity and the bonds.", "properties": {}}, "caveats": ["The potential feels no long-range field, and it sets where the ions near the interface end up, and so the interface's dipole. Melting eight pairs again in r²SCAN moved their mean barriers by up to 0.7 eV, and the standard errors leave that out.", "A stack has a gap if r²SCAN gives it over 0.3 eV at its one k-point. The others are averaged in, and the mean is unsound if they are the majority.", "By our own rule, a cell is partly crystallised if its cations' strongest Bragg peak is over half a perfect crystal's. Glassy ones have 0.15 to 0.4 of it, and some lie between.", "The hybrid's gaps of these glasses can miss those of real films by about 2 eV either way. Silica's is 9.9 eV against a measured 8.9 (Afanas'ev and Stesmans, 2000)."], "caution": "Some of these results are doubtful; see the notes after them.", "this_stack": {"electron_barrier_ev": 4.881, "hole_barrier_ev": 4.311, "r2scan_gap_at_one_k_point_ev": 1.079}, "mean_of_all_stacks": {"electron_barrier_ev": 4.911, "hole_barrier_ev": 4.281, "percent_with_a_gap": 100.0}, "partly_crystallised": false, "strongest_bragg_peak_of_the_cations": 0.121, "mean_atom_of_the_channel_faces": {"bonds_to_insulator_anions": 2.25, "bonds_to_insulator_cations": 0.0, "bonds_along_the_face": 0.0, "share_with_under_four_bonds": 0.0}, "largest_force_left_ev_angstrom": 0.133, "quench_ps": 14.4, "structure_from_learned_potential": {"lattice_angstrom": [[13.113, 0.0, 0.0], [0.0, 13.113, 0.0], [0.0, 0.0, 36.89]], "sites_fractional": [["In", 0.031, 0.0197, 0.4335], ["In", 0.2547, 0.2336, 0.4375], ["In", 0.9708, 0.4915, 0.4466], ["In", 0.222, 0.7185, 0.4482], ["In", 0.5673, 0.0293, 0.4472], ["In", 0.7511, 0.2646, 0.4323], ["In", 0.5258, 0.5173, 0.4467], ["In", 0.7355, 0.7487, 0.4466], ["Sb", 0.125, 0.3798, 0.405], ["Sb", 0.3995, 0.1156, 0.4011], ["Sb", 0.138, 0.865, 0.3986], ["Sb", 0.3752, 0.622, 0.4044], ["Sb", 0.617, 0.3855, 0.3932], ["Sb", 0.8873, 0.136, 0.3945], ["Sb", 0.6344, 0.8794, 0.399], ["Sb", 0.865, 0.6226, 0.3984], ["In", 0.0119, 0.263, 0.354], ["In", 0.2585, 0.0008, 0.3564], ["In", 0.997, 0.7457, 0.3568], ["In", 0.2521, 0.5005, 0.3572], ["In", 0.4988, 0.2492, 0.3535], ["In", 0.7582, 0.0056, 0.3545], ["In", 0.496, 0.7482, 0.3572], ["In", 0.753, 0.5018, 0.3527], ["Sb", 0.125, 0.125, 0.311], ["Sb", 0.375, 0.375, 0.311], ["Sb", 0.125, 0.625, 0.311], ["Sb", 0.375, 0.875, 0.311], ["Sb", 0.625, 0.125, 0.311], ["Sb", 0.875, 0.375, 0.311], ["Sb", 0.625, 0.625, 0.311], ["Sb", 0.875, 0.875, 0.311], ["In", 0.0, 0.0, 0.2666], ["In", 0.25, 0.25, 0.2666], ["In", 0.0, 0.5, 0.2666], ["In", 0.25, 0.75, 0.2666], ["In", 0.5, 0.0, 0.2666], ["In", 0.75, 0.25, 0.2666], ["In", 0.5, 0.5, 0.2666], ["In", 0.75, 0.75, 0.2666], ["Sb", 0.125, 0.375, 0.2222], ["Sb", 0.375, 0.125, 0.2222], ["Sb", 0.125, 0.875, 0.2222], ["Sb", 0.375, 0.625, 0.2222], ["Sb", 0.625, 0.375, 0.2222], ["Sb", 0.875, 0.125, 0.2222], ["Sb", 0.625, 0.875, 0.2222], ["Sb", 0.875, 0.625, 0.2222], ["In", 0.0, 0.25, 0.1777], ["In", 0.25, 0.0, 0.1777], ["In", 0.0, 0.75, 0.1777], ["In", 0.25, 0.5, 0.1777], ["In", 0.5, 0.25, 0.1777], ["In", 0.75, 0.0, 0.1777], ["In", 0.5, 0.75, 0.1777], ["In", 0.75, 0.5, 0.1777], ["Sb", 0.125, 0.125, 0.1333], ["Sb", 0.375, 0.375, 0.1333], ["Sb", 0.125, 0.625, 0.1333], ["Sb", 0.375, 0.875, 0.1333], ["Sb", 0.625, 0.125, 0.1333], ["Sb", 0.875, 0.375, 0.1333], ["Sb", 0.625, 0.625, 0.1333], ["Sb", 0.875, 0.875, 0.1333], ["In", 0.9956, 0.002, 0.0882], ["In", 0.2542, 0.2494, 0.0881], ["In", 0.0032, 0.4977, 0.0898], ["In", 0.2536, 0.7464, 0.0888], ["In", 0.5013, 0.9969, 0.0898], ["In", 0.7488, 0.25, 0.0878], ["In", 0.4942, 0.5027, 0.0864], ["In", 0.7504, 0.7487, 0.0869], ["Sb", 0.1373, 0.3871, 0.0449], ["Sb", 0.3845, 0.1243, 0.0457], ["Sb", 0.1221, 0.8707, 0.0465], ["Sb", 0.3596, 0.6173, 0.0414], ["Sb", 0.6239, 0.372, 0.0412], ["Sb", 0.878, 0.1316, 0.0427], ["Sb", 0.6165, 0.8728, 0.0424], ["Sb", 0.8728, 0.6101, 0.0447], ["In", 0.0001, 0.2785, 0.0022], ["In", 0.2415, 0.0078, 0.0067], ["In", 0.0136, 0.7261, 0.005], ["In", 0.2165, 0.5172, 0.9863], ["In", 0.5185, 0.2313, 0.9958], ["In", 0.728, 0.0227, 0.0035], ["In", 0.477, 0.7523, 0.9993], ["In", 0.7879, 0.4509, 0.9988], ["B", 0.4307, 0.1472, 0.66], ["B", 0.183, 0.0767, 0.4914], ["O", 0.6431, 0.4335, 0.6842], ["O", 0.7933, 0.792, 0.7633], ["O", 0.635, 0.1348, 0.9723], ["B", 0.7638, 0.2506, 0.8933], ["O", 0.9043, 0.302, 0.548], ["O", 0.6122, 0.9463, 0.7944], ["B", 0.6018, 0.6956, 0.4964], ["O", 0.2788, 0.0741, 0.5057], ["Y", 0.256, 0.4599, 0.825], ["B", 0.4795, 0.6697, 0.5514], ["O", 0.1331, 0.4422, 0.9475], ["O", 0.2267, 0.1831, 0.6197], ["O", 0.8047, 0.6123, 0.7595], ["O", 0.0428, 0.6154, 0.7067], ["B", 0.8522, 0.2038, 0.6277], ["O", 0.3263, 0.9479, 0.7763], ["O", 0.5283, 0.6584, 0.5185], ["O", 0.0841, 0.2669, 0.5936], ["O", 0.7891, 0.4327, 0.7573], ["B", 0.4628, 0.9771, 0.639], ["O", 0.1323, 0.1094, 0.5706], ["O", 0.9725, 0.9164, 0.8281], ["O", 0.828, 0.1052, 0.8128], ["O", 0.7782, 0.0076, 0.5042], ["O", 0.0558, 0.7317, 0.916], ["O", 0.5796, 0.3032, 0.782], ["O", 0.8978, 0.7823, 0.8971], ["O", 0.4496, 0.1276, 0.6952], ["O", 0.981, 0.9257, 0.6916], ["B", 0.8853, 0.9563, 0.6991], ["Y", 0.2458, 0.0104, 0.8213], ["B", 0.1763, 0.6721, 0.8127], ["B", 0.1314, 0.6729, 0.9333], ["O", 0.9228, 0.7564, 0.9611], ["O", 0.0911, 0.9312, 0.7791], ["B", 0.1377, 0.616, 0.6918], ["O", 0.459, 0.7756, 0.6533], ["B", 0.3038, 0.5414, 0.6856], ["O", 0.5147, 0.4198, 0.4887], ["B", 0.6209, 0.7153, 0.8866], ["O", 0.5363, 0.9381, 0.662], ["B", 0.929, 0.4722, 0.6069], ["O", 0.5722, 0.0617, 0.5566], ["B", 0.0958, 0.3454, 0.8655], ["B", 0.9175, 0.7719, 0.5004], ["O", 0.8528, 0.3747, 0.4607], ["B", 0.3825, 0.2515, 0.8321], ["O", 0.5288, 0.6547, 0.5834], ["B", 0.2356, 0.4366, 0.6059], ["B", 0.189, 0.2087, 0.8294], ["O", 0.4002, 0.5218, 0.8021], ["O", 0.9289, 0.5621, 0.6261], ["O", 0.1606, 0.4012, 0.6277], ["O", 0.2066, 0.6315, 0.9132], ["O", 0.8904, 0.5157, 0.8038], ["O", 0.3584, 0.4895, 0.9625], ["O", 0.6078, 0.2517, 0.6317], ["B", 0.8964, 0.2072, 0.533], ["Y", 0.0361, 0.7894, 0.8545], ["B", 0.1299, 0.8347, 0.7716], ["O", 0.378, 0.6896, 0.551], ["B", 0.527, 0.8944, 0.8851], ["O", 0.8716, 0.7321, 0.4711], ["B", 0.788, 0.1083, 0.7186], ["B", 0.238, 0.6244, 0.8775], ["O", 0.6431, 0.6763, 0.631], ["B", 0.3233, 0.2184, 0.6143], ["B", 0.8558, 0.8042, 0.7344], ["O", 0.782, 0.9483, 0.9594], ["B", 0.068, 0.974, 0.6802], ["O", 0.4787, 0.1701, 0.7557], ["O", 0.2676, 0.8404, 0.9143], ["B", 0.8634, 0.3993, 0.5478], ["O", 0.6931, 0.0554, 0.9176], ["B", 0.5919, 0.3629, 0.5016], ["Y", 0.5069, 0.4958, 0.854], ["O", 0.7955, 0.2915, 0.638], ["O", 0.714, 0.6844, 0.8084], ["O", 0.3354, 0.4304, 0.617], ["O", 0.7303, 0.2569, 0.8073], ["B", 0.8016, 0.6957, 0.7853], ["B", 0.9945, 0.9524, 0.7959], ["O", 0.728, 0.7226, 0.8921], ["O", 0.9827, 0.5478, 0.4979], ["B", 0.9547, 0.7555, 0.9275], ["O", 0.3925, 0.9178, 0.6222], ["B", 0.4141, 0.4662, 0.9358], ["O", 0.383, 0.2344, 0.6475], ["O", 0.8904, 0.3585, 0.9771], ["O", 0.9427, 0.7518, 0.7286], ["B", 0.517, 0.0578, 0.5256], ["O", 0.8743, 0.8594, 0.5172], ["O", 0.2962, 0.1867, 0.8313], ["O", 0.5541, 0.6011, 0.802], ["O", 0.4139, 0.1152, 0.9171], ["O", 0.3099, 0.5581, 0.868], ["O", 0.8201, 0.1872, 0.5077], ["B", 0.9221, 0.6054, 0.8186], ["B", 0.7746, 0.1833, 0.8286], ["O", 0.4014, 0.2496, 0.96], ["O", 0.6977, 0.1301, 0.4651], ["O", 0.1059, 0.264, 0.9551], ["O", 0.7915, 0.5108, 0.6617], ["B", 0.3563, 0.1782, 0.9392], ["O", 0.3315, 0.2391, 0.4859], ["B", 0.4131, 0.4336, 0.5903], ["O", 0.8186, 0.8832, 0.7124], ["O", 0.8779, 0.4674, 0.575], ["O", 0.9263, 0.9716, 0.4696], ["O", 0.8482, 0.0528, 0.6942], ["O", 0.8256, 0.3328, 0.8944], ["O", 0.7008, 0.2341, 0.923], ["B", 0.3208, 0.8569, 0.9474], ["O", 0.5393, 0.9447, 0.8531], ["O", 0.1866, 0.6857, 0.8513], ["O", 0.6846, 0.3635, 0.4789], ["O", 0.7868, 0.9728, 0.5808], ["O", 0.9437, 0.1853, 0.6426], ["O", 0.1641, 0.1008, 0.4554], ["O", 0.4717, 0.9462, 0.9114], ["O", 0.2127, 0.4758, 0.5723], ["O", 0.1388, 0.1176, 0.9877], ["O", 0.4573, 0.08, 0.6331], ["O", 0.4453, 0.1346, 0.5198], ["O", 0.1271, 0.7632, 0.7995], ["B", 0.5474, 0.9041, 0.8187], ["B", 0.3779, 0.8204, 0.6353], ["O", 0.9268, 0.003, 0.7731], ["B", 0.3691, 0.9038, 0.7474], ["Y", 0.6724, 0.9129, 0.5461], ["O", 0.5257, 0.287, 0.7088], ["B", 0.6994, 0.5194, 0.679], ["O", 0.3169, 0.8992, 0.7143], ["O", 0.3888, 0.4743, 0.5571], ["B", 0.8403, 0.0575, 0.7808], ["O", 0.8941, 0.7002, 0.8081], ["B", 0.8694, 0.5783, 0.6556], ["O", 0.1917, 0.5888, 0.7949], ["O", 0.6186, 0.7878, 0.6824], ["O", 0.5804, 0.6703, 0.9657], ["B", 0.5082, 0.225, 0.7854], ["Y", 0.6847, 0.3332, 0.7325], ["B", 0.4814, 0.7782, 0.7755], ["O", 0.6221, 0.8091, 0.5862], ["O", 0.1332, 0.1284, 0.8206], ["B", 0.0756, 0.353, 0.6143], ["B", 0.316, 0.6681, 0.5212], ["O", 0.096, 0.4597, 0.8566], ["O", 0.5643, 0.8022, 0.8937], ["O", 0.8855, 0.6599, 0.678], ["O", 0.9648, 0.1337, 0.5429], ["O", 0.1572, 0.3081, 0.8339], ["B", 0.7899, 0.8028, 0.8966], ["B", 0.9168, 0.3662, 0.8815], ["O", 0.1777, 0.8988, 0.8617], ["O", 0.9287, 0.0161, 0.6185], ["B", 0.5991, 0.7178, 0.5997], ["B", 0.0296, 0.6382, 0.4914], ["B", 0.5368, 0.8339, 0.6658], ["B", 0.1493, 0.1865, 0.5949], ["O", 0.3109, 0.9511, 0.9621], ["B", 0.7458, 0.9678, 0.926], ["O", 0.5896, 0.7429, 0.766], ["O", 0.2703, 0.5721, 0.522], ["O", 0.5423, 0.9859, 0.5002], ["O", 0.6635, 0.6137, 0.69], ["O", 0.7607, 0.9015, 0.8976], ["B", 0.6745, 0.1414, 0.9371], ["O", 0.1608, 0.6906, 0.6663], ["B", 0.3507, 0.1517, 0.5034], ["O", 0.5933, 0.3035, 0.5307], ["B", 0.7658, 0.108, 0.4925], ["O", 0.0926, 0.6412, 0.4612], ["B", 0.8264, 0.5173, 0.7727], ["O", 0.1726, 0.8167, 0.739], ["Y", 0.6502, 0.8868, 0.7447], ["B", 0.2511, 0.9078, 0.8874], ["B", 0.2914, 0.5074, 0.5501], ["O", 0.3246, 0.6159, 0.6592], ["O", 0.4759, 0.4449, 0.9113], ["B", 0.7828, 0.3911, 0.4879], ["O", 0.4144, 0.6912, 0.7742], ["O", 0.2865, 0.7754, 0.6322], ["O", 0.5791, 0.6272, 0.8777], ["B", 0.6228, 0.6757, 0.7926], ["O", 0.6208, 0.6397, 0.4644], ["B", 0.6469, 0.603, 0.9608], ["O", 0.4685, 0.202, 0.8183], ["O", 0.9931, 0.6064, 0.847], ["O", 0.4646, 0.8563, 0.7467], ["B", 0.4003, 0.019, 0.9046], ["O", 0.2073, 0.5437, 0.7011], ["O", 0.6572, 0.7826, 0.5003], ["O", 0.7679, 0.0629, 0.7527], ["B", 0.169, 0.1788, 0.9606], ["O", 0.3635, 0.2359, 0.5821], ["O", 0.3017, 0.7356, 0.4947], ["O", 0.1538, 0.3272, 0.8976], ["B", 0.1326, 0.3505, 0.9324], ["B", 0.6988, 0.2738, 0.6367], ["O", 0.371, 0.7763, 0.9608], ["O", 0.7141, 0.5351, 0.9571], ["B", 0.8668, 0.9468, 0.4968], ["B", 0.9589, 0.6757, 0.7037], ["O", 0.5025, 0.3955, 0.6008], ["B", 0.2139, 0.886, 0.7144], ["O", 0.1278, 0.654, 0.9699], ["O", 0.7485, 0.1972, 0.7096], ["O", 0.4847, 0.8228, 0.8111], ["B", 0.0084, 0.5107, 0.8631], ["Y", 0.4797, 0.3889, 0.6631], ["O", 0.8028, 0.1402, 0.6046], ["B", 0.9768, 0.0853, 0.6402], ["B", 0.4491, 0.6056, 0.7908], ["B", 0.4847, 0.1987, 0.72], ["O", 0.0972, 0.0563, 0.5112], ["O", 0.3749, 0.4728, 0.6931], ["O", 0.1614, 0.9392, 0.689], ["O", 0.252, 0.1643, 0.939], ["O", 0.3802, 0.3491, 0.8411], ["O", 0.0619, 0.0591, 0.659], ["O", 0.3161, 0.994, 0.8819], ["O", 0.9814, 0.3905, 0.6199], ["B", 0.6459, 0.3197, 0.8138], ["Y", 0.5249, 0.2289, 0.5742], ["O", 0.7644, 0.1835, 0.865], ["B", 0.838, 0.0378, 0.6001], ["O", 0.9927, 0.307, 0.868], ["O", 0.9304, 0.4715, 0.8826], ["B", 0.0645, 0.1016, 0.5427], ["B", 0.6427, 0.6911, 0.6672], ["O", 0.8018, 0.4325, 0.5207], ["O", 0.0064, 0.7268, 0.5116], ["B", 0.2577, 0.6922, 0.6525], ["O", 0.625, 0.385, 0.8389]]}, "structure_after_r2scan": {"lattice_angstrom": [[13.113, 0.0, 0.0], [0.0, 13.113, 0.0], [0.0, 0.0, 36.89]], "sites_fractional": [["In", 0.0261, 0.027, 0.438], ["In", 0.2518, 0.2376, 0.4373], ["In", 0.9755, 0.4931, 0.4471], ["In", 0.2229, 0.7275, 0.4485], ["In", 0.5585, 0.0345, 0.4482], ["In", 0.7541, 0.2651, 0.434], ["In", 0.5301, 0.5227, 0.4475], ["In", 0.7416, 0.752, 0.4468], ["Sb", 0.1245, 0.3827, 0.4043], ["Sb", 0.3956, 0.1181, 0.4013], ["Sb", 0.1299, 0.8719, 0.4014], ["Sb", 0.3762, 0.6262, 0.406], ["Sb", 0.6184, 0.3858, 0.3949], ["Sb", 0.8881, 0.1383, 0.3951], ["Sb", 0.6334, 0.8837, 0.401], ["Sb", 0.8642, 0.6222, 0.3997], ["In", 0.0122, 0.2638, 0.3536], ["In", 0.2546, 0.9988, 0.3568], ["In", 0.9959, 0.7468, 0.3575], ["In", 0.2552, 0.5038, 0.3575], ["In", 0.4993, 0.2505, 0.3539], ["In", 0.7579, 0.0059, 0.355], ["In", 0.4979, 0.7511, 0.3579], ["In", 0.7531, 0.5019, 0.353], ["Sb", 0.125, 0.125, 0.311], ["Sb", 0.375, 0.375, 0.311], ["Sb", 0.125, 0.625, 0.311], ["Sb", 0.375, 0.875, 0.311], ["Sb", 0.625, 0.125, 0.311], ["Sb", 0.875, 0.375, 0.311], ["Sb", 0.625, 0.625, 0.311], ["Sb", 0.875, 0.875, 0.311], ["In", 0.0, 0.0, 0.2666], ["In", 0.25, 0.25, 0.2666], ["In", 0.0, 0.5, 0.2666], ["In", 0.25, 0.75, 0.2666], ["In", 0.5, 0.0, 0.2666], ["In", 0.75, 0.25, 0.2666], ["In", 0.5, 0.5, 0.2666], ["In", 0.75, 0.75, 0.2666], ["Sb", 0.125, 0.375, 0.2222], ["Sb", 0.375, 0.125, 0.2222], ["Sb", 0.125, 0.875, 0.2222], ["Sb", 0.375, 0.625, 0.2222], ["Sb", 0.625, 0.375, 0.2222], ["Sb", 0.875, 0.125, 0.2222], ["Sb", 0.625, 0.875, 0.2222], ["Sb", 0.875, 0.625, 0.2222], ["In", 0.0, 0.25, 0.1777], ["In", 0.25, 0.0, 0.1777], ["In", 0.0, 0.75, 0.1777], ["In", 0.25, 0.5, 0.1777], ["In", 0.5, 0.25, 0.1777], ["In", 0.75, 0.0, 0.1777], ["In", 0.5, 0.75, 0.1777], ["In", 0.75, 0.5, 0.1777], ["Sb", 0.125, 0.125, 0.1333], ["Sb", 0.375, 0.375, 0.1333], ["Sb", 0.125, 0.625, 0.1333], ["Sb", 0.375, 0.875, 0.1333], ["Sb", 0.625, 0.125, 0.1333], ["Sb", 0.875, 0.375, 0.1333], ["Sb", 0.625, 0.625, 0.1333], ["Sb", 0.875, 0.875, 0.1333], ["In", 0.9966, 0.0008, 0.0885], ["In", 0.2533, 0.2509, 0.0889], ["In", 0.0032, 0.4972, 0.0902], ["In", 0.2527, 0.7471, 0.0887], ["In", 0.5024, 0.9953, 0.0902], ["In", 0.7491, 0.2498, 0.0878], ["In", 0.4967, 0.5, 0.0862], ["In", 0.7499, 0.7478, 0.0872], ["Sb", 0.1372, 0.3865, 0.0455], ["Sb", 0.3819, 0.1233, 0.0475], ["Sb", 0.119, 0.8684, 0.0454], ["Sb", 0.3582, 0.6147, 0.0418], ["Sb", 0.624, 0.3694, 0.0402], ["Sb", 0.8784, 0.1288, 0.043], ["Sb", 0.6128, 0.8672, 0.0425], ["Sb", 0.8704, 0.6069, 0.045], ["In", 0.0027, 0.2721, 0.0037], ["In", 0.2396, 0.0092, 0.0083], ["In", 0.0101, 0.7215, 0.0049], ["In", 0.2171, 0.5177, 0.9874], ["In", 0.5166, 0.2226, 0.998], ["In", 0.7297, 0.0135, 0.0061], ["In", 0.4748, 0.7474, 0.9988], ["In", 0.7901, 0.4473, 0.9987], ["B", 0.3992, 0.1576, 0.6617], ["B", 0.17, 0.101, 0.4965], ["O", 0.6164, 0.4505, 0.69], ["O", 0.774, 0.7804, 0.7615], ["O", 0.6318, 0.1222, 0.9761], ["B", 0.7602, 0.2483, 0.8995], ["O", 0.8713, 0.2958, 0.5583], ["O", 0.603, 0.9355, 0.7928], ["B", 0.6025, 0.7027, 0.4968], ["O", 0.262, 0.1076, 0.5134], ["Y", 0.2361, 0.4548, 0.8225], ["B", 0.4764, 0.6791, 0.5499], ["O", 0.1376, 0.4461, 0.9468], ["O", 0.216, 0.1965, 0.6197], ["O", 0.8006, 0.6014, 0.7567], ["O", 0.0183, 0.606, 0.7148], ["B", 0.8424, 0.1959, 0.6256], ["O", 0.3155, 0.9347, 0.7834], ["O", 0.522, 0.6683, 0.5166], ["O", 0.0906, 0.2898, 0.5871], ["O", 0.7768, 0.4225, 0.7591], ["B", 0.4214, 0.9812, 0.6434], ["O", 0.1069, 0.115, 0.5768], ["O", 0.9604, 0.9121, 0.8281], ["O", 0.838, 0.1128, 0.8193], ["O", 0.7631, 0.0104, 0.5086], ["O", 0.0454, 0.7218, 0.9159], ["O", 0.5756, 0.285, 0.7842], ["O", 0.885, 0.7709, 0.8982], ["O", 0.4111, 0.1417, 0.6976], ["O", 0.9779, 0.9376, 0.6984], ["B", 0.8831, 0.971, 0.7058], ["Y", 0.2288, 0.0045, 0.8259], ["B", 0.1654, 0.6726, 0.8129], ["B", 0.1269, 0.6709, 0.9333], ["O", 0.9134, 0.7419, 0.9617], ["O", 0.0914, 0.9384, 0.7842], ["B", 0.1124, 0.6049, 0.6993], ["O", 0.4346, 0.7776, 0.6548], ["B", 0.2785, 0.5314, 0.6921], ["O", 0.5215, 0.4308, 0.4913], ["B", 0.6076, 0.7002, 0.8871], ["O", 0.5002, 0.9453, 0.6648], ["B", 0.9122, 0.4729, 0.611], ["O", 0.5563, 0.0764, 0.5588], ["B", 0.0811, 0.344, 0.8667], ["B", 0.9293, 0.7971, 0.4973], ["O", 0.858, 0.3744, 0.4626], ["B", 0.362, 0.2475, 0.8332], ["O", 0.5266, 0.6546, 0.5812], ["B", 0.2374, 0.4613, 0.6014], ["B", 0.1691, 0.2029, 0.8323], ["O", 0.3828, 0.5094, 0.8002], ["O", 0.911, 0.558, 0.6326], ["O", 0.159, 0.4276, 0.622], ["O", 0.204, 0.6334, 0.913], ["O", 0.8798, 0.5099, 0.804], ["O", 0.3615, 0.4703, 0.9679], ["O", 0.5992, 0.258, 0.6331], ["B", 0.8716, 0.2059, 0.5394], ["Y", 0.0242, 0.7863, 0.8556], ["B", 0.1237, 0.8409, 0.7741], ["O", 0.3776, 0.711, 0.5506], ["B", 0.5213, 0.8816, 0.885], ["O", 0.8851, 0.7722, 0.4655], ["B", 0.7879, 0.1286, 0.721], ["B", 0.2286, 0.621, 0.8768], ["O", 0.626, 0.6867, 0.6317], ["B", 0.3105, 0.2367, 0.6137], ["B", 0.8454, 0.8102, 0.737], ["O", 0.787, 0.9428, 0.9615], ["B", 0.0613, 0.9773, 0.681], ["O", 0.4427, 0.1854, 0.7575], ["O", 0.2436, 0.8479, 0.9232], ["B", 0.843, 0.3967, 0.5541], ["O", 0.6901, 0.0468, 0.921], ["B", 0.5984, 0.373, 0.5037], ["Y", 0.4857, 0.4844, 0.8553], ["O", 0.7901, 0.2858, 0.6364], ["O", 0.7015, 0.6632, 0.8052], ["O", 0.3348, 0.4601, 0.6154], ["O", 0.7247, 0.2533, 0.8148], ["B", 0.7887, 0.6836, 0.7826], ["B", 0.9906, 0.959, 0.7985], ["O", 0.7155, 0.7087, 0.8921], ["O", 0.971, 0.5662, 0.496], ["B", 0.9444, 0.7434, 0.928], ["O", 0.3508, 0.9184, 0.6285], ["B", 0.4068, 0.4457, 0.9389], ["O", 0.3702, 0.2504, 0.647], ["O", 0.8976, 0.3583, 0.9784], ["O", 0.933, 0.7595, 0.7308], ["B", 0.5035, 0.0751, 0.5272], ["O", 0.8911, 0.8798, 0.5172], ["O", 0.2771, 0.1814, 0.8322], ["O", 0.5371, 0.5881, 0.8024], ["O", 0.4128, 0.106, 0.9174], ["O", 0.2959, 0.5513, 0.8661], ["O", 0.8016, 0.1904, 0.5121], ["B", 0.9093, 0.6018, 0.8178], ["B", 0.7764, 0.1841, 0.8353], ["O", 0.4062, 0.2423, 0.9597], ["O", 0.6896, 0.1327, 0.4665], ["O", 0.1126, 0.2685, 0.957], ["O", 0.7706, 0.5146, 0.668], ["B", 0.3584, 0.1719, 0.9394], ["O", 0.3261, 0.2591, 0.4857], ["B", 0.4154, 0.4553, 0.5899], ["O", 0.8137, 0.9002, 0.7199], ["O", 0.8477, 0.4645, 0.5823], ["O", 0.9067, 0.0143, 0.4727], ["O", 0.8493, 0.067, 0.6992], ["O", 0.8145, 0.3362, 0.9001], ["O", 0.6995, 0.2266, 0.9294], ["B", 0.3162, 0.8558, 0.9519], ["O", 0.5449, 0.9323, 0.8537], ["O", 0.176, 0.6838, 0.8514], ["O", 0.6896, 0.369, 0.4811], ["O", 0.7638, 0.961, 0.5838], ["O", 0.939, 0.1785, 0.6361], ["O", 0.1574, 0.113, 0.4596], ["O", 0.4629, 0.9346, 0.9099], ["O", 0.2199, 0.4956, 0.5669], ["O", 0.139, 0.1204, 0.9887], ["O", 0.4137, 0.0832, 0.6365], ["O", 0.4356, 0.1551, 0.5213], ["O", 0.1185, 0.7663, 0.8007], ["B", 0.5439, 0.8934, 0.8192], ["B", 0.3465, 0.8191, 0.6402], ["O", 0.9312, 0.0188, 0.7759], ["B", 0.3562, 0.8995, 0.7526], ["Y", 0.6454, 0.9209, 0.5477], ["O", 0.507, 0.2911, 0.7097], ["B", 0.6778, 0.5319, 0.6836], ["O", 0.3064, 0.9109, 0.7194], ["O", 0.3975, 0.4934, 0.5557], ["B", 0.8497, 0.0802, 0.7848], ["O", 0.8786, 0.6944, 0.8063], ["B", 0.8509, 0.579, 0.6612], ["O", 0.1771, 0.5899, 0.7946], ["O", 0.5959, 0.8004, 0.6819], ["O", 0.5822, 0.6657, 0.9667], ["B", 0.4896, 0.2247, 0.7876], ["Y", 0.6662, 0.3338, 0.7329], ["B", 0.4677, 0.7682, 0.7779], ["O", 0.5871, 0.8227, 0.589], ["O", 0.1131, 0.1201, 0.8276], ["B", 0.0774, 0.373, 0.6091], ["B", 0.3178, 0.6912, 0.5199], ["O", 0.0807, 0.4579, 0.8568], ["O", 0.5504, 0.7869, 0.8938], ["O", 0.8692, 0.6616, 0.6829], ["O", 0.9414, 0.1333, 0.549], ["O", 0.1372, 0.3029, 0.8345], ["B", 0.7763, 0.7892, 0.8984], ["B", 0.9036, 0.369, 0.8852], ["O", 0.1595, 0.8961, 0.8679], ["O", 0.9084, 0.0034, 0.6204], ["B", 0.5804, 0.7265, 0.6003], ["B", 0.0281, 0.6503, 0.4891], ["B", 0.5089, 0.8417, 0.6665], ["B", 0.1391, 0.2002, 0.5946], ["O", 0.3262, 0.9482, 0.9682], ["B", 0.742, 0.9584, 0.9293], ["O", 0.5731, 0.7289, 0.766], ["O", 0.2848, 0.5899, 0.5173], ["O", 0.5271, 0.0012, 0.5021], ["O", 0.6452, 0.6299, 0.6917], ["O", 0.744, 0.8862, 0.9023], ["B", 0.6721, 0.1315, 0.9412], ["O", 0.1353, 0.6813, 0.6746], ["B", 0.34, 0.1763, 0.5061], ["O", 0.5987, 0.3159, 0.5337], ["B", 0.7524, 0.1104, 0.4951], ["O", 0.0964, 0.6424, 0.4607], ["B", 0.8177, 0.5079, 0.7725], ["O", 0.1593, 0.8257, 0.7404], ["Y", 0.6316, 0.8702, 0.7437], ["B", 0.2332, 0.9068, 0.8936], ["B", 0.3015, 0.5259, 0.546], ["O", 0.3025, 0.614, 0.6693], ["O", 0.458, 0.4257, 0.9113], ["B", 0.7888, 0.3931, 0.4897], ["O", 0.3976, 0.684, 0.7774], ["O", 0.257, 0.769, 0.6399], ["O", 0.5657, 0.6116, 0.8791], ["B", 0.6076, 0.6596, 0.7918], ["O", 0.6275, 0.6449, 0.466], ["B", 0.6471, 0.5973, 0.961], ["O", 0.4515, 0.2019, 0.8208], ["O", 0.9797, 0.6054, 0.8463], ["O", 0.4485, 0.8467, 0.7496], ["B", 0.3937, 0.0103, 0.9054], ["O", 0.1816, 0.5305, 0.7075], ["O", 0.6571, 0.7893, 0.5024], ["O", 0.7816, 0.108, 0.7579], ["B", 0.1718, 0.1808, 0.9615], ["O", 0.3506, 0.26, 0.582], ["O", 0.295, 0.7627, 0.4957], ["O", 0.1439, 0.3268, 0.8976], ["B", 0.1327, 0.3532, 0.9328], ["B", 0.6926, 0.2701, 0.6365], ["O", 0.3657, 0.77, 0.961], ["O", 0.7126, 0.528, 0.9572], ["B", 0.8598, 0.9653, 0.4994], ["B", 0.9409, 0.6741, 0.7094], ["O", 0.4993, 0.4098, 0.6024], ["B", 0.2043, 0.8956, 0.7169], ["O", 0.1261, 0.6539, 0.97], ["O", 0.7336, 0.2046, 0.7067], ["O", 0.48, 0.8117, 0.8133], ["B", 0.9939, 0.5101, 0.8631], ["Y", 0.4641, 0.3987, 0.6646], ["O", 0.7832, 0.1285, 0.6073], ["B", 0.9662, 0.0759, 0.637], ["B", 0.4323, 0.5947, 0.7913], ["B", 0.4543, 0.2099, 0.7216], ["O", 0.0809, 0.0811, 0.5146], ["O", 0.3479, 0.4591, 0.697], ["O", 0.1563, 0.9459, 0.6898], ["O", 0.2536, 0.1616, 0.9399], ["O", 0.357, 0.3451, 0.842], ["O", 0.0521, 0.0509, 0.6554], ["O", 0.3033, 0.9871, 0.8855], ["O", 0.9818, 0.3992, 0.6182], ["B", 0.6356, 0.3082, 0.8175], ["Y", 0.5147, 0.2469, 0.5744], ["O", 0.7665, 0.1806, 0.8718], ["B", 0.8171, 0.0256, 0.6026], ["O", 0.9781, 0.3078, 0.8719], ["O", 0.9163, 0.4744, 0.8836], ["B", 0.0434, 0.1109, 0.5475], ["B", 0.6237, 0.7035, 0.6674], ["O", 0.8102, 0.4347, 0.5223], ["O", 0.0124, 0.742, 0.5084], ["B", 0.2324, 0.6866, 0.6612], ["O", 0.603, 0.3742, 0.8409]]}, "definitions": "The barrier for holes is the channel's valence edge less the insulator's, and that for electrons is the insulator's conduction edge less the channel's. By our own rule, the glass's valence edge passes over one filled level for every 20 anions, which in oxides usually puts it 0.2 to 0.7 eV under the highest, and with nitrogen can put it further. Its conduction edge passes over up to as many empty levels that are spread over fewer than ten atoms.", "notes_on_the_results": {"caveats": ["The channel has next to no gap in this calculation, and any that the real one has would lower the barrier for electrons."]}, "run_times": ["r²SCAN and HSE06 on the channel's crystal in our DFT code (8 atoms): 59 s on 16 vCPUs (AMD EPYC).", "melt, quench and vibrations of the glass with PET-MAD, 6 runs (125 atoms): 1,963 to 2,619 s each on 4 vCPUs (AMD EPYC).", "r²SCAN relaxation of the glass in our DFT code, 6 runs (125 atoms): 328 to 1,206 s each on 16 vCPUs (Intel Xeon).", "levels of the glass in our DFT code, once with HSE06 and twice with dielectric-dependent PBE0, 6 runs (125 atoms): 418 to 707 s each on 16 vCPUs (Intel Xeon).", "melt and quench of the insulator on the channel with PET-MAD, 10 runs (325 atoms): 1,484 to 2,326 s each on 16 vCPUs (AMD EPYC, Intel Xeon).", "r²SCAN relaxation of the stack in our DFT code, 10 runs (325 atoms): 506 to 1,696 s each on 16 vCPUs (AMD EPYC, Intel Xeon)."]}